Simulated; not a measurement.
{"material": "amorphous Si₀.₆Zr₀.₄O₁.₄₅N₀.₃₆ on GaN", "family": "amorphous insulators on GaN and silicon carbide", "design": {"channel": "GaN", "host": "Si", "guest": "Zr", "share": 0.4, "nitrogen": 0.2}, "what": "one cell of amorphous Si₀.₆Zr₀.₄O₁.₄₅N₀.₃₆", "formula": "Zr16N14O59Si24", "method": "Quenched from the melt with the learned potential PET-MAD, which also gave the vibrations, and relaxed with its cell in r²SCAN (our DFT code). The gap with vibrations is from one snapshot, so its difference from the gap at rest is noisy. A gap is at Γ. It passes over one filled level for every 20 anions, and up to as many empty ones that are spread over fewer than ten atoms. The optical permittivity is from r²SCAN in VASP.", "check_against_measurements": {"summary": "Barriers for holes were compared with 18 photoemission values from three groups, mostly of simple oxides on GaN. A change of insulator within one group's values was 0.63 eV off, against 1.03 eV for predicting no change, but among the metal oxides alone it was hardly better than predicting no change. Barriers for electrons failed the same check (1.6 eV off, no better than no change), and oxynitrides, the interface's own dipole and the other properties are unchecked.", "properties": {"barrier for holes": {"bar": "missed, with an error in a change of 0.63 eV, where 0.5 was allowed and predicting no change gives 1.03", "least_change_taken_as_resolved": "0.65 eV"}}, "failed": {"barrier for electrons": "an error in a change of 1.63 eV, against a bar of 0.50 and 1.60 for predicting no change"}}, "known_limit": "Against 12 measured cases on GaN and SiC, ten of this method's conduction edges were within about 0.8 eV, as often high as low. MgO's was about 3 eV too low, and that of an oxide of Al and Ti 1.5 eV too high. So a change in the barrier for electrons between insulators was no better than predicting none.", "caveats": ["By our own rule, a cell is partly crystallised if its cations' strongest Bragg peak is over half a perfect crystal's. Glassy ones have 0.15 to 0.4 of it, and some lie between.", "The hybrid's gaps of these glasses can miss those of real films by about 2 eV either way. Silica's is 9.9 eV against a measured 8.9 (Afanas'ev and Stesmans, 2000), and MgO's barriers on GaN are 2.3 eV for holes and 0.1 for electrons, against a measured 1.2 and 2.8 (Supardan and colleagues, 2019)."], "quench_ps": 13.8, "partly_crystallised": false, "density_g_cm3": 3.42, "optical_permittivity_zz": 3.285, "gap_ev": {"r2scan": 4.372, "hse06": 5.379, "dielectric_dependent_pbe0": 6.65, "dielectric_dependent_pbe0_with_vibrations": 6.247}, "cations": {"Si": {"anions_around": 4.0, "median_bond_angstrom": 1.641}, "Zr": {"anions_around": 5.688, "median_bond_angstrom": 2.1}}, "largest_force_left_ev_angstrom": 0.061, "structure_from_learned_potential": {"lattice_angstrom": [[11.705, 0.0, 0.0], [0.0, 11.705, 0.0], [0.0, 0.0, 11.705]], "sites_fractional": [["O", 0.429, 0.0176, 0.3739], ["Si", 0.0166, 0.0312, 0.4398], ["Zr", 0.6677, 0.2376, 0.2947], ["O", 0.0924, 0.5003, 0.3286], ["O", 0.837, 0.2308, 0.3303], ["O", 0.2902, 0.0752, 0.9395], ["Zr", 0.9938, 0.7658, 0.541], ["Zr", 0.1393, 0.9331, 0.0456], ["O", 0.2392, 0.2845, 0.9916], ["Si", 0.9057, 0.6537, 0.7784], ["O", 0.7304, 0.5445, 0.1864], ["O", 0.1648, 0.7712, 0.6331], ["Zr", 0.435, 0.0307, 0.2065], ["Zr", 0.9427, 0.0896, 0.2128], ["Zr", 0.1851, 0.5895, 0.6501], ["O", 0.1717, 0.3399, 0.2], ["N", 0.1119, 0.129, 0.1203], ["N", 0.5151, 0.981, 0.5805], ["O", 0.6392, 0.1514, 0.4473], ["O", 0.2347, 0.818, 0.9309], ["O", 0.2275, 0.5751, 0.049], ["O", 0.6415, 0.3974, 0.3285], ["Zr", 0.5818, 0.8389, 0.9624], ["N", 0.3633, 0.8525, 0.732], ["O", 0.8901, 0.7596, 0.4076], ["N", 0.0358, 0.354, 0.5019], ["N", 0.6565, 0.7133, 0.298], ["O", 0.8225, 0.7636, 0.1575], ["Zr", 0.1371, 0.663, 0.9401], ["Si", 0.708, 0.6826, 0.1634], ["O", 0.2473, 0.9608, 0.1852], ["O", 0.2517, 0.379, 0.4365], ["O", 0.0604, 0.7708, 0.0429], ["Zr", 0.8844, 0.8457, 0.0096], ["Si", 0.8999, 0.292, 0.0204], ["O", 0.8614, 0.3904, 0.1127], ["O", 0.594, 0.4955, 0.6854], ["Si", 0.5678, 0.4053, 0.5758], ["Si", 0.3377, 0.7651, 0.8468], ["O", 0.3162, 0.1565, 0.2364], ["Si", 0.1716, 0.3275, 0.5524], ["Si", 0.2421, 0.884, 0.6504], ["Zr", 0.7881, 0.8624, 0.322], ["O", 0.6761, 0.9277, 0.428], ["O", 0.0566, 0.927, 0.5169], ["O", 0.0338, 0.9573, 0.9039], ["O", 0.9091, 0.9869, 0.3621], ["Si", 0.2034, 0.4243, 0.3009], ["O", 0.583, 0.3373, 0.8763], ["O", 0.9464, 0.1265, 0.5228], ["Zr", 0.3752, 0.5523, 0.1271], ["Si", 0.4894, 0.936, 0.7229], ["N", 0.4627, 0.066, 0.785], ["N", 0.3285, 0.4963, 0.2902], ["O", 0.2998, 0.9269, 0.5312], ["Si", 0.8621, 0.1101, 0.6374], ["Si", 0.7191, 0.5439, 0.6252], ["O", 0.5231, 0.8788, 0.2042], ["Si", 0.196, 0.0891, 0.2363], ["Si", 0.3547, 0.494, 0.435], ["N", 0.0968, 0.0933, 0.3397], ["Si", 0.7323, 0.4339, 0.0955], ["O", 0.775, 0.0077, 0.2061], ["O", 0.8465, 0.3135, 0.8943], ["O", 0.4819, 0.4602, 0.4784], ["O", 0.1112, 0.16, 0.836], ["O", 0.8822, 0.4805, 0.4052], ["O", 0.579, 0.1198, 0.1976], ["N", 0.8092, 0.5519, 0.7355], ["O", 0.8258, 0.2423, 0.6491], ["O", 0.7205, 0.4985, 0.9731], ["Si", 0.4268, 0.9231, 0.472], ["Si", 0.6466, 0.0293, 0.5156], ["N", 0.712, 0.4175, 0.5365], ["O", 0.9095, 0.7562, 0.6849], ["O", 0.4463, 0.676, 0.2142], ["O", 0.5841, 0.8647, 0.7922], ["O", 0.3205, 0.2459, 0.7922], ["Si", 0.1392, 0.2672, 0.0859], ["O", 0.4829, 0.9828, 0.0098], ["Si", 0.5189, 0.7682, 0.2878], ["Si", 0.2346, 0.1966, 0.8864], ["O", 0.0407, 0.6055, 0.7991], ["Si", 0.0176, 0.4919, 0.4464], ["N", 0.6464, 0.316, 0.1053], ["Si", 0.0635, 0.0355, 0.7935], ["O", 0.3041, 0.5858, 0.5217], ["O", 0.4526, 0.426, 0.0465], ["N", 0.7358, 0.9331, 0.9817], ["O", 0.2675, 0.6487, 0.8076], ["Zr", 0.7186, 0.5402, 0.3821], ["O", 0.0342, 0.3212, 0.0167], ["O", 0.1677, 0.9832, 0.7164], ["Zr", 0.3906, 0.1774, 0.658], ["O", 0.9414, 0.0517, 0.732], ["O", 0.5077, 0.2888, 0.6159], ["O", 0.4405, 0.7356, 0.9308], ["N", 0.0493, 0.597, 0.5369], ["Zr", 0.709, 0.0807, 0.0701], ["O", 0.7053, 0.6384, 0.5273], ["N", 0.8609, 0.1634, 0.0706], ["Si", 0.5361, 0.322, 0.0067], ["O", 0.4604, 0.8007, 0.4123], ["O", 0.9841, 0.9421, 0.1284], ["Si", 0.4319, 0.082, 0.9248], ["O", 0.749, 0.0343, 0.6121], ["O", 0.1959, 0.4181, 0.6534], ["O", 0.6371, 0.7032, 0.0499], ["Zr", 0.865, 0.3043, 0.4884], ["O", 0.476, 0.1939, 0.9961], ["O", 0.2379, 0.2083, 0.5754], ["Zr", 0.728, 0.4128, 0.832], ["O", 0.8784, 0.7134, 0.9016]]}, "structure_after_r2scan": {"lattice_angstrom": [[11.664, -0.024, 0.066], [-0.024, 11.679, -0.208], [0.066, -0.208, 11.673]], "sites_fractional": [["O", 0.4246, 0.022, 0.3748], ["Si", 0.0128, 0.0345, 0.445], ["Zr", 0.6638, 0.247, 0.2951], ["O", 0.0947, 0.5027, 0.3288], ["O", 0.8331, 0.236, 0.3324], ["O", 0.2927, 0.0716, 0.9389], ["Zr", 0.9885, 0.7673, 0.5417], ["Zr", 0.1415, 0.9327, 0.0462], ["O", 0.2469, 0.2796, 0.9976], ["Si", 0.9035, 0.6508, 0.7779], ["O", 0.7339, 0.5466, 0.18], ["O", 0.1608, 0.7743, 0.6315], ["Zr", 0.4355, 0.0322, 0.2062], ["Zr", 0.9433, 0.0883, 0.2165], ["Zr", 0.1838, 0.593, 0.6474], ["O", 0.1727, 0.3348, 0.2053], ["N", 0.1148, 0.1248, 0.1235], ["N", 0.5114, 0.9882, 0.5783], ["O", 0.6374, 0.1573, 0.4474], ["O", 0.2376, 0.8179, 0.9321], ["O", 0.232, 0.5724, 0.0492], ["O", 0.6325, 0.4094, 0.3228], ["Zr", 0.5873, 0.8361, 0.9509], ["N", 0.3614, 0.8553, 0.7289], ["O", 0.884, 0.7582, 0.4078], ["N", 0.0349, 0.3555, 0.4986], ["N", 0.6519, 0.7139, 0.2954], ["O", 0.819, 0.7652, 0.1556], ["Zr", 0.1419, 0.6575, 0.9399], ["Si", 0.7048, 0.6825, 0.1586], ["O", 0.2474, 0.9603, 0.1865], ["O", 0.2509, 0.3797, 0.4357], ["O", 0.0608, 0.7691, 0.0373], ["Zr", 0.8855, 0.8469, 0.009], ["Si", 0.9075, 0.2869, 0.0228], ["O", 0.8675, 0.3905, 0.1125], ["O", 0.5912, 0.4931, 0.6874], ["Si", 0.5651, 0.4002, 0.578], ["Si", 0.3389, 0.7675, 0.8417], ["O", 0.3164, 0.1577, 0.2421], ["Si", 0.17, 0.3285, 0.5505], ["Si", 0.239, 0.887, 0.6515], ["Zr", 0.7882, 0.8636, 0.3208], ["O", 0.6746, 0.932, 0.4279], ["O", 0.0482, 0.9314, 0.5217], ["O", 0.0284, 0.9559, 0.9068], ["O", 0.9049, 0.9909, 0.3666], ["Si", 0.2056, 0.4249, 0.3026], ["O", 0.597, 0.3224, 0.8723], ["O", 0.9414, 0.1336, 0.5297], ["Zr", 0.3781, 0.5474, 0.1267], ["Si", 0.49, 0.938, 0.7194], ["N", 0.4658, 0.0682, 0.7845], ["N", 0.3332, 0.4925, 0.2907], ["O", 0.2957, 0.9346, 0.5338], ["Si", 0.8573, 0.1198, 0.6461], ["Si", 0.7155, 0.5403, 0.6273], ["O", 0.5223, 0.8818, 0.2075], ["Si", 0.196, 0.0893, 0.2414], ["Si", 0.3558, 0.492, 0.436], ["N", 0.0942, 0.0937, 0.3443], ["Si", 0.7394, 0.4327, 0.089], ["O", 0.7758, 0.0054, 0.205], ["O", 0.8594, 0.3004, 0.8946], ["O", 0.477, 0.4516, 0.4844], ["O", 0.1093, 0.159, 0.8472], ["O", 0.8814, 0.4797, 0.4065], ["O", 0.5798, 0.1233, 0.1997], ["N", 0.8129, 0.5428, 0.7315], ["O", 0.8221, 0.254, 0.6621], ["O", 0.7328, 0.4873, 0.9638], ["Si", 0.4223, 0.9287, 0.4707], ["Si", 0.6437, 0.0371, 0.5149], ["N", 0.708, 0.414, 0.5328], ["O", 0.9055, 0.7532, 0.6866], ["O", 0.4403, 0.6796, 0.2109], ["O", 0.5866, 0.8654, 0.7813], ["O", 0.3169, 0.2406, 0.7892], ["Si", 0.1438, 0.2617, 0.0893], ["O", 0.4868, 0.9797, 0.0059], ["Si", 0.5156, 0.7707, 0.2864], ["Si", 0.2375, 0.1923, 0.8884], ["O", 0.0392, 0.6073, 0.7996], ["Si", 0.017, 0.4923, 0.4454], ["N", 0.654, 0.3134, 0.1022], ["Si", 0.057, 0.0368, 0.7998], ["O", 0.305, 0.589, 0.5211], ["O", 0.4632, 0.4255, 0.0405], ["N", 0.7379, 0.9337, 0.9769], ["O", 0.2676, 0.6499, 0.8027], ["Zr", 0.7195, 0.5452, 0.381], ["O", 0.0417, 0.3171, 0.0209], ["O", 0.1619, 0.9851, 0.7199], ["Zr", 0.389, 0.1704, 0.6525], ["O", 0.9357, 0.0597, 0.7383], ["O", 0.507, 0.2833, 0.6181], ["O", 0.4446, 0.7362, 0.9185], ["N", 0.0463, 0.5998, 0.5374], ["Zr", 0.7125, 0.081, 0.0715], ["O", 0.702, 0.6357, 0.5325], ["N", 0.8666, 0.1607, 0.075], ["Si", 0.5456, 0.3179, 0.0027], ["O", 0.4547, 0.8039, 0.4117], ["O", 0.9875, 0.9381, 0.1348], ["Si", 0.4355, 0.0797, 0.925], ["O", 0.7428, 0.0465, 0.6149], ["O", 0.1933, 0.4222, 0.6523], ["O", 0.6334, 0.7022, 0.0464], ["Zr", 0.8624, 0.3072, 0.4915], ["O", 0.478, 0.1929, 0.9985], ["O", 0.2359, 0.21, 0.5718], ["Zr", 0.7439, 0.3921, 0.8216], ["O", 0.8687, 0.7132, 0.9008]]}, "run_times": ["r²SCAN and HSE06 on the channel's crystal in our DFT code (4 atoms): 11 s on 16 vCPUs (Intel Xeon).", "melt, quench and vibrations of the glass with PET-MAD, 6 runs (113 atoms): 2,945 to 4,755 s each on 4 vCPUs (AMD EPYC).", "r²SCAN relaxation of the glass in our DFT code, 6 runs (113 atoms): 124 to 334 s each on 16 vCPUs (AMD EPYC, Intel Xeon).", "levels of the glass in our DFT code, once with HSE06 and twice with dielectric-dependent PBE0, 6 runs (113 atoms): 223 to 421 s each on 16 vCPUs (AMD EPYC, Intel Xeon).", "melt and quench of the insulator on the channel with PET-MAD, 10 runs (289 atoms): 1,328 to 1,519 s each on 16 vCPUs (AMD EPYC).", "r²SCAN relaxation of the stack in our DFT code, 10 runs (379 atoms): 303 to 977 s each on 16 vCPUs (AMD EPYC, Intel Xeon)."]}